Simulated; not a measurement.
{"formula": "KPb2YI8", "space_group": "P2/m", "property": "electric field gradients and quadrupole couplings", "method": {"name": "r²SCAN+rVV10", "program": "dft", "known_error": "In our tests on 74 crystals, 83 quadrupole couplings of various elements lay typically 10% from the measured ones, and within 25% four times in five, though small ones can be far off."}, "notes": ["The gradients are for atoms at rest. Vzz is the tensor's principal value of largest size. A coupling is the size of eQVzz/h, for the isotope's tabulated quadrupole moment Q (Stone, IAEA, INDC(NDS)-0833, 2021). A site's number counts its element's sites in the structure's order.", "Spin–orbit coupling is left out, which can move the gradients at and beside Pb and I. In our tests it moved some heavy elements' by next to nothing, and Bi's in Bi₂Se₃ by over half.", "We haven't compared a gradient at Pb with measurement, so the known error doesn't cover it.", "The remaining notes are on the crystal's structure and ground state.", "The gap of a halide in r²SCAN+rVV10 is typically 25 to 35% too narrow, by our tests.", "With spin–orbit coupling a gap in r²SCAN+rVV10 is usually too narrow, so it needn't be nearer the real one than the gap without."], "caution": "Some of these results are doubtful; see the notes after them.", "values": {"sites": {"K": {"Vzz_1e21_V_per_m2": -0.42, "asymmetry": 0.54, "isotope": "39K", "quadrupole_coupling_size_MHz": 0.608, "highest_NQR_line_MHz": 0.318}, "Pb": {"Vzz_1e21_V_per_m2": -6.19, "asymmetry": 0.89}, "Y": {"Vzz_1e21_V_per_m2": 1.83, "asymmetry": 0.7}, "I1": {"Vzz_1e21_V_per_m2": -25.6, "asymmetry": 0.55, "Vzz_axis": "at 88° to its shortest bond (to Pb)", "isotope": "127I", "quadrupole_coupling_size_MHz": 426, "highest_NQR_line_MHz": 121}, "I2": {"Vzz_1e21_V_per_m2": -25.0, "asymmetry": 0.7, "Vzz_axis": "at 79° to its shortest bond (to Y)", "isotope": "127I", "quadrupole_coupling_size_MHz": 416, "highest_NQR_line_MHz": 116}, "I3": {"Vzz_1e21_V_per_m2": 25.1, "asymmetry": 0.47, "Vzz_axis": "at 28° to its shortest bond (to Y)", "isotope": "127I", "quadrupole_coupling_size_MHz": 418, "highest_NQR_line_MHz": 121}}}, "structure": {"cell": {"a": 7.201, "b": 9.476, "c": 7.709, "beta": 90.81}, "sites": [["K", "1a", 0, 0, 0], ["Pb", "2l", 0.5, 0.25, 0.5], ["Y", "1b", 0, 0.5, 0], ["I", "2m", 0.256, 0, 0.6356], ["I", "2n", 0.228, 0.5, 0.6675], ["I", "4o", 0.2543, 0.2756, 0.1475]], "relaxed_in": "r²SCAN+rVV10", "starting_structure": "a calculated one from the Alexandria database"}, "ground_state": {"method": "r²SCAN+rVV10", "program": "dft", "energy_above_hull_meV_per_atom": 55, "magnetic_order": "none"}, "notes_on_the_results": {"notes": ["By Löwdin's projections, I1's p orbital along the axis of Vzz holds 1.93 electrons, and the two across it 1.71 each on average; I2's p orbital along the axis of Vzz holds 1.90 electrons, and the two across it 1.72 each on average; I3's p orbital along the axis of Vzz holds 1.67 electrons, and the two across it 1.87 each on average. These counts move charge from anions to cations, so they compare only between sites with like neighbours, and to about 0.03 electron. In our tests such counts followed large changes of a gradient, but not always those of about 10%.", "Where the asymmetry is near 1, Vzz's sign and axis say little."]}, "run_times": {"this_property": ["r²SCAN+rVV10 single point with electric field gradients (12 atoms, 72 k-points): 14 s on 16 vCPUs (Intel Xeon).", "r²SCAN+rVV10 single point (12 atoms, 72 k-points): 18 s on 16 vCPUs (Intel Xeon).", "Together these used 8.5 vCPU-minutes."]}}